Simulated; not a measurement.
{"step": "Ge–H → bare Ge + H in a nearby bond", "site": "a dangling bond on Ge, backed by three Si", "place": "0.5 Å into the Si₀.₇₅Ge₀.₂₅ from interface 2, relaxed Si₀.₇₅Ge₀.₂₅(001) under SiO₂", "stack": "SiO₂ on relaxed Si₀.₇₅Ge₀.₂₅(001)", "series": ["H that leaves one passivated site, to end in a nearby bond (at H112, a dangling bond on Ge, backed by three Si) in a stack of SiO₂ on relaxed Si₀.₇₅Ge₀.₂₅(001), by the charge", "the step X–H → bare X + H in a nearby bond (X is the site's own atom), at the dangling bonds in a stack of SiO₂ on relaxed Si₀.₇₅Ge₀.₂₅(001)", "X–H → bare X + H in a nearby bond (X is the site's own atom), at the dangling bond that H112 leaves in a stack of SiO₂ on relaxed Si₀.₇₅Ge₀.₂₅(001), and in stacks of the same bonding, by the channel's share of Ge"], "model": "The clean cell has 212 atoms and is 11.0 × 11.0 Å in the plane. It repeats 18 Å of Si₀.₇₅Ge₀.₂₅ and 12 Å of amorphous SiO₂, with no vacuum. In the plane the Si₀.₇₅Ge₀.₂₅ has r²SCAN's lattice constant (a = 5.495 Å). The alloy is ordered, but its atoms that bond to the film's anions are all Si, and those that bear H are Ge. Its band edges are those of a 16-atom cell of another order, which in r²SCAN lay within 0.06 eV (about 10% of the gap) of the mean of six random 64-atom ones. The film is one small, fully bonded network of about 2.3 g/cm³, which stands in for the glass. The channel's atoms with one, two and three bonds to O number 5, 2 and 1 at interface 1, and 4, 3 and 2 at interface 2. The cell has the bonds of a model of SiO₂ on relaxed Si₀.₅Ge₀.₅(001). That is one of 48 networks that were annealed by switching bonds under a model of springs, with four H atoms on chosen sorts of site. The learned potential PET-MAD relaxed the lowest, and r²SCAN chose among eight for a low energy, a clean gap, a small field in the channel and a usual density. The cell was aged until 47 anneals and pushes with PET-MAD proposed nothing that r²SCAN put 0.01 eV lower. r²SCAN then relaxed its atoms and its period. A real interface has many local structures, and this is only one. The alloy's order has two planes of pure Si and two of half Ge in turn, which a trend with depth will follow.", "method": "Plane-wave PAW DFT in our DFT code, with waves that fade out about a cutoff of 510 eV and end at 561, the one k-point (¼, ¼, ¼) and 0.01 eV of Gaussian smearing. A model of springs sketched routes for this step, with its possible partners and the sides from which they meet. A learned potential followed those, and proposed 3 routes. The meta-GGA r²SCAN took a single point at each one's top, and relaxed the ends of each, with all atoms free in a fixed lattice. It ran a climbing-image nudged elastic band of five inner images on 3 of them, and the one with about the lowest top is given, with a preference for the named bonds and for low ends. The screened hybrid HSE06 then relaxed that route's ends and band again. The values in the double range-separated hybrid HISS are single points on HSE06's structures. The values in the GGA RPBE are single points on r²SCAN's structures. The periodic images of each stage's fitted dipole are removed by this study's own model of layered dielectrics. Every functional's start, top and end were solved with a search for lower electronic states. This is one step at one site of one model, and another mechanism can be lower. The energies have no vibrations, tunnelling or temperature.", "known_errors": "Against 10 measured activation energies of H₂'s reaction with dangling bonds and of the H's loss, with zero-point terms, HSE06 was 0.35 eV off on average (16% of their size). That missed our marks, but beat predicting no change between like cases. The others' mean misses were: HISS 0.36 eV (17%), r²SCAN 0.39 eV (18%). At the Si and Ge of a channel, its barriers counted from H₂ in the gas were on average 0.33 eV too low (21%), and its energies to free an H atom 0.48 eV too high (18%). Some of the measured barriers count from H₂ dissolved in the oxide, which could move that first error by 0.1 eV (6%) either way. Those are all in Si, SiGe, SiC or SiO₂, and no other material's, passivant's or step's energy was checked. In 162 cases drawn at random, a wider search from another seed found a top over 0.1 eV lower in r²SCAN for 11, by up to 1.05 eV (65% of its barrier). In 124 cases, VASP's r²SCAN barrier on the same structures differed by 0.01 eV on average (0.9%).", "notes": ["In HSE06 the path passes a well of at least 0.46 eV, so it is more than one step, and only one of its tops was climbed.", "In r²SCAN the path from the end has to climb at least 0.51 eV out of a well past the top, which is more than its barrier. So no rate is given that way.", "In r²SCAN the path passes a well of at least 0.51 eV, so it is more than one step, and only one of its tops was climbed.", "In r²SCAN another route's end, with the products placed otherwise, lies 0.37 eV under this one's, so the barrier from there is that much higher."], "conventions": "The reaction energy is the end's less the start's. Each is this route's own local minimum, with the reactants or the products side by side, and their lowest form can lie well under it. Atoms keep their numbers in the clean stack, but for added ones and the site's own H, which follow those, and z runs across the layers. Each near atom is given in one periodic image, so a bond may cross the cell's edge. An IAO charge is an atom's charge in our DFT code's intrinsic atomic orbitals.", "bonds_in_HSE06": {"broken": ["Ge5–H213", "Si14–Si22"], "formed": ["Si14–H213", "Si22–H213"]}, "barrier_eV": {"HSE06": 2.32, "HISS": 2.61, "r²SCAN": 2.24, "RPBE": 2.0}, "reverse_barrier_eV": {"HSE06": 0.3, "HISS": 0.4, "r²SCAN": 0.29, "RPBE": 0.2}, "reaction_energy_eV": {"HSE06": 2.03, "HISS": 2.21, "r²SCAN": 1.95, "RPBE": 1.8}, "agreement_of_the_functionals": {"spread_of_the_barrier": "0.61 eV, or 26% of HSE06's barrier", "all_give_the_reaction_energy_one_sign": true}, "paths": {"HSE06": {"distance_along_it_angstrom": [0.0, 1.82, 3.12, 5.13, 6.83, 8.46, 9.4], "uncorrected_energy_eV": [0.0, 1.36, 0.97, 0.9, 1.55, 2.33, 2.03], "lengths_angstrom": {"Ge5–H213": [1.52, 1.74, 1.88, 1.6, 1.76, 2.5, 3.18], "Si14–Si22": [2.37, 2.36, 2.35, 2.35, 2.35, 2.54, 3.12], "Si14–H213": [3.26, 3.37, 2.97, 2.71, 1.6, 1.54, 1.62], "Si22–H213": [4.71, 5.34, 5.1, 4.48, 3.36, 1.98, 1.62]}}, "r²SCAN": {"distance_along_it_angstrom": [0.0, 1.72, 3.05, 4.81, 6.08, 7.77, 8.76], "uncorrected_energy_eV": [0.0, 1.46, 0.95, 0.98, 1.44, 2.25, 1.96], "lengths_angstrom": {"Ge5–H213": [1.52, 1.7, 1.87, 1.61, 1.7, 2.5, 3.19], "Si14–Si22": [2.37, 2.36, 2.35, 2.36, 2.36, 2.53, 3.15], "Si14–H213": [3.26, 3.37, 2.98, 2.64, 1.74, 1.54, 1.62], "Si22–H213": [4.72, 5.32, 5.11, 4.47, 3.42, 1.99, 1.62]}}}, "hydrogen's_vibrations_in_r²SCAN": {"moving_atoms_with_all_others_held": ["H213"], "harmonic_modes_per_cm": {"start": [548, 641, 2150], "top": ["426i", 519, 1803], "end": [418, 687, 1867]}, "zero_point_energy_to_add_eV": {"barrier": {"H": -0.063, "D": -0.045}, "reverse_barrier": {"H": -0.04, "D": -0.029}, "reaction_energy": {"H": -0.023, "D": -0.016}}}, "rates": {"about": "Estimates as (kT/h) exp(−barrier/kT), with any zero-point term above, and with no entropy or tunnelling. They are for atoms that already lie as at that end, so the supply of a reactant isn't in them. A barrier under 0.15 eV has none, nor has a path with no top between its ends, or an end that is held or that lies over a dip. The isotope ratio is from the harmonic partition functions of the modes above. An error of 0.1 eV is a factor of 18 at 125 °C, and of 6 at 400 °C.", "forward at 125 °C": {"log10_per_second": {"HSE06": -15.7, "HISS": -19.3, "r²SCAN": -14.6, "RPBE": -11.6}, "spread_in_decades": 7.7, "rate_over_that_with_D_for_every_moving_H": 1.9}, "forward at 400 °C": {"log10_per_second": {"HSE06": -3.8, "HISS": -5.9, "r²SCAN": -3.2, "RPBE": -1.4}, "spread_in_decades": 4.5, "rate_over_that_with_D_for_every_moving_H": 1.6}, "reverse at 125 °C": {"log10_per_second": {"HSE06": 9.6, "HISS": 8.4}, "spread_in_decades": 1.2, "rate_over_that_with_D_for_every_moving_H": 1.6}, "reverse at 400 °C": {"log10_per_second": {"HSE06": 11.2, "HISS": 10.5}, "spread_in_decades": 0.7, "rate_over_that_with_D_for_every_moving_H": 1.5}}, "electrons_in_HSE06": {"gap of Si₀.₇₅Ge₀.₂₅, eV": 1.01, "start": {"iao_charges": {"H213": -0.01, "Ge5": -0.07, "Si14": -0.06, "Si22": 0.01}}, "top": {"iao_charges": {"H213": 0.03, "Ge5": -0.19, "Si14": -0.01, "Si22": 0.1}, "localised orbitals over the valence edge of Si₀.₇₅Ge₀.₂₅": [{"eV": -0.35, "spin": "both", "filling": 1.0, "largest_shares": {"Ge5": 0.27, "Si13": 0.06, "Si4": 0.06}}, {"eV": 1.15, "spin": "both", "filling": 0.0, "largest_shares": {"Si22": 0.08, "H213": 0.08, "Ge5": 0.07, "Si14": 0.05}}]}, "end": {"iao_charges": {"H213": -0.11, "Ge5": -0.29, "Si14": 0.15, "Si22": 0.22}, "localised orbitals over the valence edge of Si₀.₇₅Ge₀.₂₅": [{"eV": -0.25, "spin": "both", "filling": 1.0, "largest_shares": {"Ge5": 0.35, "Si13": 0.08, "Si4": 0.07}}, {"eV": 1.48, "spin": "both", "filling": 0.0, "largest_shares": {"Si14": 0.08, "Si22": 0.08, "H213": 0.05, "Si38": 0.02}}]}}, "ends_in_HSE06": {"start": [{"atom": "H213", "bonds_angstrom": {"Ge5": 1.521}}, {"atom": "Ge5", "bonds_angstrom": {"H213": 1.521, "Si14": 2.413, "Si4": 2.42, "Si13": 2.423}, "bond_angles_degrees": [101.9, 107.3, 109.9, 111.4, 111.8, 114.5]}, {"atom": "Si14", "bonds_angstrom": {"Si8": 2.315, "Si23": 2.328, "Si22": 2.367, "Ge5": 2.413}, "bond_angles_degrees": [99.9, 104.0, 108.4, 111.3, 112.6, 120.8]}, {"atom": "Si22", "bonds_angstrom": {"Si30": 2.317, "Si9": 2.318, "Si14": 2.367, "Ge25": 2.395}, "bond_angles_degrees": [106.1, 106.7, 108.6, 109.1, 112.9, 113.2]}], "end": [{"atom": "H213", "bonds_angstrom": {"Si22": 1.616, "Si14": 1.623}, "bond_angles_degrees": [149.4]}, {"atom": "Ge5", "bonds_angstrom": {"Si14": 2.42, "Si4": 2.463, "Si13": 2.504}, "bond_angles_degrees": [91.9, 92.8, 102.0]}, {"atom": "Si14", "bonds_angstrom": {"H213": 1.623, "Si23": 2.311, "Si8": 2.33, "Ge5": 2.42}, "bond_angles_degrees": [100.0, 101.7, 103.4, 110.0, 113.3, 124.3]}, {"atom": "Si22", "bonds_angstrom": {"H213": 1.616, "Si9": 2.298, "Si30": 2.309, "Ge25": 2.37}, "bond_angles_degrees": [92.0, 98.5, 112.2, 112.7, 118.1, 119.9]}]}, "near_atoms_in_HSE06_angstrom": {"start": {"H213": [-0.68, 0.11, -3.02], "Si14": [0.2, -1.42, -0.28], "Si22": [1.53, -0.07, 1.14], "Ge5": [-1.4, -0.42, -1.79], "Si13": [-2.41, 1.28, -0.4], "Si30": [0.27, 1.28, 2.55], "Si21": [-1.08, 2.52, 1.14], "Si9": [2.83, 1.34, -0.15], "Si23": [-1.06, -2.95, 0.94], "Si8": [1.86, -2.43, -1.53], "O157": [0.47, 2.21, -2.6], "Ge29": [-2.5, -1.51, 2.26], "O144": [2.91, -1.27, -2.01], "Si18": [-3.86, -0.01, 0.93], "Ge25": [3.05, -1.48, 2.33], "Si1": [3.94, -0.1, -1.51], "O207": [1.15, -2.95, -2.92], "Si4": [-3.02, -2.05, -2.55], "O111": [-2.71, -3.5, -1.9], "Si126": [-0.15, 3.16, -3.78], "Si38": [1.68, 2.69, 3.79], "Si15": [-2.23, -4.38, -0.6], "O110": [-4.48, -1.67, -1.93], "O161": [-1.39, 2.44, -4.5], "O191": [-3.03, -2.18, -4.2], "Ge33": [4.43, -0.04, 3.73]}, "top, those over 0.1 Å from the start": {"H213": [0.0, 0.0, 0.0], "Si14": [0.14, -1.5, -0.34], "Ge5": [-1.23, -0.29, -2.16], "Si13": [-2.36, 1.21, -0.48]}, "end, those over 0.1 Å from the start": {"H213": [0.55, -0.39, 0.34], "Si14": [-0.1, -1.55, -0.59], "Si22": [1.73, 0.11, 1.33], "Ge5": [-1.3, -0.26, -2.24], "Si13": [-2.35, 1.17, -0.47]}}, "other_routes_in_r²SCAN": ["Its top lies 0.05 eV over the given one's.", "Its top lies 0.07 eV over the given one's."], "run_times": ["r²SCAN relaxation in our DFT code (212 atoms): 55 s on 16 vCPUs (AMD EPYC).", "r²SCAN single point with a search for lower states in our DFT code, 6 runs (212 atoms): 92 to 525 s each on 16 vCPUs (AMD EPYC, AMD EPYC 9755, Intel Xeon).", "sketches of the reaction's routes from a model of springs: 5 s on 2 vCPUs (Intel Xeon).", "searches for saddles and their ends with a learned potential, and not DFT (212 atoms): 26 s on one shared H100.", "r²SCAN single point in our DFT code, 3 runs (212 atoms): 49 to 71 s each on 16 vCPUs (AMD EPYC, AMD EPYC 9755, Intel Xeon).", "r²SCAN relaxation of a reaction's end in our DFT code, 6 runs (212 atoms): 63 to 217 s each on 16 vCPUs (AMD EPYC, Intel Xeon).", "r²SCAN elastic band in our DFT code, 3 runs (212 atoms): 981 to 1,952 s each on 16 vCPUs (Intel Xeon).", "HSE06 relaxation in our DFT code (212 atoms): 258 s on 16 vCPUs (AMD EPYC).", "HSE06 single point with a search for lower states in our DFT code (212 atoms): 30 s on one H200.", "HSE06 relaxation of a reaction's end in our DFT code (212 atoms): 12 s on one H100.", "HSE06 relaxation of a reaction's end in our DFT code (212 atoms): 252 s on 16 vCPUs (AMD EPYC).", "HSE06 elastic band in our DFT code (212 atoms): 1,624 s on 32 vCPUs (AMD EPYC).", "HSE06 single point with a search for lower states in our DFT code, 5 runs (212 atoms): 492 to 748 s each on 32 vCPUs (AMD EPYC, Intel Xeon).", "HISS single point with a search for lower states in our DFT code, 5 runs (212 atoms): 755 to 1,942 s each on 32 vCPUs (Intel Xeon).", "HISS single point with a search for lower states in our DFT code (212 atoms): 56 s on one H200.", "RPBE single point with a search for lower states in our DFT code, 6 runs (212 atoms): 73 to 164 s each on 16 vCPUs (AMD EPYC, Intel Xeon).", "r²SCAN displacements of hydrogen in our DFT code, 3 runs (212 atoms): 158 to 206 s each on 16 vCPUs (Intel Xeon)."]}